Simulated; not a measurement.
{"property": "how strain changes a hop's barrier", "host": "zinc-blende AlAs", "formula": "AlAs", "defect": "an interstitial In", "symbol": "In_i", "method": "Plane-wave PAW DFT, in a supercell of 256 sites with one k-point away from Γ, Gaussian smearing of 0.01 eV and no symmetry, at 0 K and without vibrations, dispersion or spin–orbit coupling. The starts are the lowest form and the highest saddle of the lowest path for long-range travel that a search with elastic bands had found in r²SCAN, without strain and with an older build. r²SCAN relaxed the atoms to 0.005 eV/Å without strain, and to 0.01 at each strain of the series. The saddle, to twice those forces, came from a minimum-mode search that tested its curvature and order once but not its ends, and was mostly followed by relaxations across that mode and our own Newton steps along it. HSE06, PBEsol and DD-r²SCAN each moved the atoms again, without strain. Each method has its own lattice and elastic constants, and its cutoff's middle is 450 eV in r²SCAN, 390 eV in HSE06, 390 eV in PBEsol and 450 eV in DD-r²SCAN. DD-r²SCAN is a dielectric-dependent global hybrid on r²SCAN, whose 12.1% of exact exchange is the inverse of r²SCAN's optical permittivity. Each relaxed cell was searched for lower electronic states. A strained one starts from the unstrained structure and magnetic order, so another form may come lower under strain. Dipoles come from the stress less the perfect supercell's, averaged over the defect's own symmetry. Charged formation energies have Kumagai and Oba's correction, with r²SCAN's static permittivity and its slope in the strain. Their dipoles take the band edge's own slope, in place of the program's estimated offset. A barrier is a plain difference of energies.", "known_error": "This kind missed its check against measurements. The main methods missed five measured migration volumes, all small, by 93% of their mean size on average. Only one was in a host with a gap, germanium, where r²SCAN has the right sign but over twice the size. No saddle's anisotropy was checked. A migration volume can depend on the supercell's size, mostly in oxides and Ge. In r²SCAN a larger supercell changed 13 of 77 migration volumes by over 10% and 0.5 Å³, with a median of 19% among those. Ten of them were among the 32 in oxides, and two among the five in Ge.", "definitions": "Strain and stress are positive in tension. The conventional cell's a lies along x and its b in the plane of x and y, and tensors are listed as xx, yy, zz, yz, xz and xy. The elastic dipole is minus the formation energy's slope in the strain, with the atoms' chemical potentials fixed. The relaxation volume is that energy's slope in the pressure, where 1 Å³ is 6.24 meV/GPa. It's the crystal's change of volume at a fixed number of sites. An atom's listed neighbours are only its nearest, and may leave out bonds that are over about a tenth longer. A charged defect's values depend on where its electrons go, and have the Fermi level tied to the valence band's top unless they name the conduction band. Where a strain splits either edge, dipoles and slopes take its mean. The barrier is the saddle's energy over the lowest form's, which needn't lie beside it, and leaves out the defect's formation. The migration dipole is the saddle's less the mean over the lowest form's orientations, and a positive migration volume means that pressure raises the barrier. Under biaxial strain the crystal is a film on the named plane with a free face, and under uniaxial stress a bar along the named direction with free sides, both by linear elasticity. Slopes are for the printed orientation under each equivalent plane or direction. The series takes at each sign the one that lowers the energy most, as if the defect could turn, and does so for the form and the saddle separately, so it gives the easiest copy of this hop, which needn't be enough for long-range travel. The barrier's slopes hold only while a strain splits the lowest form's orientations by less than kT.", "notes": ["Another form lay within 0.15 eV of the lowest, and could fall below it under strain.", "This charge needn't be the stable one at a given Fermi level.", "PBEsol has no value for the saddle, since its spin was shared out differently.", "In r²SCAN the search for lower electronic states lowered the saddle by 0.05 eV, and the values are for that lower state."], "host_crystal": {"space_group": "F-43m", "a_b_c_Å": {"r²SCAN": [5.679, 5.679, 5.679], "HSE06": [5.683, 5.683, 5.683], "PBEsol": [5.674, 5.674, 5.674], "DD-r²SCAN": [5.668, 5.668, 5.668]}, "volume_per_atom_Å3": {"r²SCAN": 22.89, "HSE06": 22.94, "PBEsol": 22.84, "DD-r²SCAN": 22.76}, "bulk_modulus_GPa": {"r²SCAN": 76, "HSE06": 76, "PBEsol": 72, "DD-r²SCAN": 78}, "elastic_constants_in_r²SCAN_GPa": {"C11": 116, "C12": 55, "C44": 58}, "band_gap_eV": {"r²SCAN": 1.81, "HSE06": 2.09, "PBEsol": 1.34, "DD-r²SCAN": 2.34}, "gap_under_pressure_meV_per_GPa": {"r²SCAN": -19.6, "HSE06": -21.4, "PBEsol": -23.3, "DD-r²SCAN": -18.2}}, "lowest_form": {"charge": 1, "net_spin_μB": 0, "structure_in_r²SCAN": {"point_group_within_0.04_Å": "-43m", "in_words": "One In lies between the sites, with 4 Al at 2.68 Å and 6 As at 2.93 Å.", "nearest_atoms_Å": ["In 0.00 0.00 0.00", "Al 1.55 -1.55 1.55", "Al -1.55 1.55 1.55", "Al -1.55 -1.55 -1.55", "Al 1.55 1.55 -1.55", "As -2.93 0.00 0.00", "As 0.00 -2.93 0.00", "As 2.93 0.00 0.00", "As 0.00 2.93 0.00", "As 0.00 0.00 2.93", "As 0.00 0.00 -2.93"]}, "Bader_charges_and_volumes_in_r²SCAN": "In +0.15 e and 20.0 Å³; the perfect host's Al +2.11 e and 7.2 Å³; the perfect host's As -2.11 e and 38.6 Å³", "elastic_dipole_eV": {"r²SCAN": [11.8, 11.8, 11.8, 0.0, 0.0, 0.0], "HSE06": [11.6, 11.6, 11.6, 0.0, 0.0, 0.0], "PBEsol": [10.7, 10.7, 10.7, 0.0, 0.0, 0.0], "DD-r²SCAN": [11.9, 11.9, 11.9, 0.0, 0.0, 0.0]}, "relaxation_volume_Å3": {"r²SCAN": 24.9, "HSE06": 24.7, "PBEsol": 23.8, "DD-r²SCAN": 24.5}, "relaxation_volume_with_the_Fermi_level_at_the_conduction_band_Å3": {"r²SCAN": 21.8, "HSE06": 21.3, "PBEsol": 20.1, "DD-r²SCAN": 21.6}}, "saddle": {"charge": 1, "net_spin_μB": 0, "structure_in_r²SCAN": {"point_group_within_0.04_Å": "m", "in_words": "One In lies between the sites, with 1 As at 2.58 Å, 4 Al at 2.81 to 2.96 Å and 2 As at 2.86 Å. One Al lies between the sites, with 1 As at 2.39 Å, 2 As at 2.56 Å and 1 In at 2.81 Å. A site of Al, which in the perfect crystal has 4 neighbours at a mean 2.46 Å, is empty, with 3 As at 2.60 to 2.65 Å and 1 As at 2.89 Å from its middle. The host's other largest moves are As by 0.43 Å and Al by 0.32 Å. The largest moments, in μB, are 0.17 on Al and -0.13 on In.", "nearest_atoms_Å": ["Al -0.21 -0.94 0.94", "In -0.28 1.04 -1.04", "As 2.00 -1.59 1.59", "As -1.05 -1.70 -1.35", "As -1.05 1.35 1.70", "As 2.19 1.56 -1.56", "Al 0.65 2.94 -2.94", "Al -2.41 2.76 0.10", "Al -2.41 -0.10 -2.76"]}, "Bader_charges_and_volumes_in_r²SCAN": "In +0.52 e and 22.1 Å³; Al +1.45 e and 11.3 Å³", "elastic_dipole_eV": {"r²SCAN": [12.4, 10.7, 10.7, -3.0, -2.7, 2.7], "HSE06": [12.1, 10.2, 10.2, -2.8, -2.7, 2.7], "DD-r²SCAN": [12.8, 11.1, 11.1, -3.2, -2.8, 2.8]}, "relaxation_volume_Å3": {"r²SCAN": 23.9, "HSE06": 23.0, "DD-r²SCAN": 23.9}, "relaxation_volume_with_the_Fermi_level_at_the_conduction_band_Å3": {"r²SCAN": 20.8, "HSE06": 19.5, "DD-r²SCAN": 21.0}}, "hop": {"largest_moves_between_its_ends": "In by (-1.7, 1.2, -1.2) Å and Al by (1.5, 1.2, -1.2) Å", "barrier_eV": {"r²SCAN": 0.63, "HSE06": 0.6, "DD-r²SCAN": 0.63}, "migration_dipole_eV": {"r²SCAN": [0.7, -1.1, -1.1, -3.0, -2.7, 2.7], "HSE06": [0.4, -1.4, -1.4, -2.8, -2.7, 2.7], "DD-r²SCAN": [0.8, -0.9, -0.9, -3.2, -2.8, 2.8]}, "migration_volume_Å3": {"r²SCAN": -1.0, "HSE06": -1.7, "DD-r²SCAN": -0.6}, "slopes_of_the_barrier": {"meV_per_%_of_biaxial_strain": {"(0 0 1), (0 1 0)": {"r²SCAN": -6, "HSE06": -4, "DD-r²SCAN": -8}, "(1 0 0)": {"r²SCAN": 27, "HSE06": 33, "DD-r²SCAN": 25}}, "meV_per_%_of_strain_under_uniaxial_stress": {"[1 1 0], [1 0 -1]": {"r²SCAN": -30, "HSE06": -29, "DD-r²SCAN": -33}, "[1 -1 0], [1 0 1]": {"r²SCAN": 24, "HSE06": 25, "DD-r²SCAN": 25}, "[0 1 1]": {"r²SCAN": 44, "HSE06": 45, "DD-r²SCAN": 45}, "[0 1 -1]": {"r²SCAN": -17, "HSE06": -13, "DD-r²SCAN": -20}}}, "classical_rates_with_an_assumed_prefactor_of_1e13_per_s": {"at_400_°C": {"log10_of_hops_per_s": {"r²SCAN": 8.3, "HSE06": 8.5, "DD-r²SCAN": 8.3}, "factor_at_1_GPa_of_pressure": {"r²SCAN": 1.1, "HSE06": 1.2, "DD-r²SCAN": 1.1}, "range_of_the_methods_in_decades": 0.2}}}, "agreement_of_the_methods": "Each of the defect's volumes and slopes has 3 to 4 methods. Of the 10 that aren't close to zero, they agree on every sign, and their range is a median 7% of the largest size.", "series_in_r²SCAN": {"hydrostatic_pressure": {"volume_change_%": [-1.5, 0.0, 1.5], "pressure_GPa": [1.17, 0.0, -1.1], "lowest_form": {"mean_distance_from_In_to_its_4_nearest_Al_Å": [2.674, 2.684, 2.694]}, "saddle": {"mean_distance_from_In_to_its_3_nearest_As_Å": [2.765, 2.765, 2.767]}, "barrier_eV": [0.621, 0.628, 0.635]}, "biaxial_strain_on_(0 0 1)_unless_another_is_named": {"strain_%": [-2.0, -1.0, 0.0, 1.0, 2.0], "stress_GPa": [-2.55, -1.23, 0.0, 1.15, 2.24], "volume_change_per_unit_strain": 1.05, "lowest_form": {"mean_distance_from_In_to_its_4_nearest_Al_Å": [2.671, 2.677, 2.684, 2.691, 2.698]}, "saddle": {"plane": ["(1 0 0)", "(1 0 0)", null, "(0 0 1)", "(0 0 1)"], "mean_distance_from_In_to_its_3_nearest_As_Å": [2.754, 2.759, 2.765, 2.763, 2.75]}, "barrier_eV": [0.552, 0.595, 0.628, 0.62, 0.611]}, "uniaxial_stress_along_[1 1 0]_unless_another_is_named": {"strain_%": [-1.0, 0.0, 1.0], "stress_GPa": [-1.2, 0.0, 1.15], "volume_change_per_unit_strain": 0.52, "lowest_form": {"mean_distance_from_In_to_its_4_nearest_Al_Å": [2.681, 2.684, 2.687]}, "saddle": {"direction": ["[0 1 1]", null, "[1 1 0]"], "mean_distance_from_In_to_its_3_nearest_As_Å": [2.762, 2.765, 2.768]}, "barrier_eV": [0.584, 0.628, 0.597]}}, "run_times": ["r²SCAN relaxation and search for lower states of the perfect supercell, in the DFT code (256 atoms): 180 s on 32 vCPUs (AMD EPYC).", "r²SCAN relaxation and search for lower states, in the DFT code (257 atoms): 342 s on 32 vCPUs (AMD EPYC 9755).", "r²SCAN relaxations and searches for lower states under strain of the perfect supercell, in the DFT code, 5 runs (256 atoms): 497 to 1,058 s each on 32 vCPUs (AMD EPYC, AMD EPYC 9755, Intel Xeon).", "r²SCAN relaxations and searches for lower states under strain, in the DFT code (257 atoms): 2,477 s on 32 vCPUs (Intel Xeon 6975P-C).", "r²SCAN saddle search and search for lower states, in the DFT code (257 atoms): 7,606 s on 32 vCPUs (AMD EPYC 9755).", "r²SCAN saddle searches and searches for lower states under strain, in the DFT code (257 atoms): 5,925 s on 32 vCPUs (Intel Xeon 6975P-C).", "HSE06 relaxation and search for lower states of the perfect supercell, in the DFT code (256 atoms): 62 s on one H200.", "HSE06 relaxation and search for lower states, in the DFT code (257 atoms): 67 s on one H100.", "HSE06 saddle search and search for lower states, in the DFT code (257 atoms): 219 s on one H100.", "PBEsol relaxation and search for lower states of the perfect supercell, in the DFT code (256 atoms): 256 s on 16 vCPUs (AMD EPYC).", "PBEsol relaxation and search for lower states, in the DFT code (257 atoms): 410 s on 16 vCPUs (Intel Xeon 6975P-C).", "PBEsol saddle search and search for lower states, in the DFT code (257 atoms): 1,540 s on 16 vCPUs (Intel Xeon 6975P-C).", "DD-r²SCAN relaxation and search for lower states of the perfect supercell, in the DFT code (256 atoms): 93 s on one H100.", "DD-r²SCAN relaxation and search for lower states, in the DFT code (257 atoms): 89 s on one H100.", "DD-r²SCAN saddle search and search for lower states, in the DFT code (257 atoms): 758 s on one H100."]}